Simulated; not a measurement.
{"formula": "SrCaZn2", "space_group": "Amm2", "property": "electric field gradients and quadrupole couplings", "method": {"name": "r²SCAN", "program": "dft", "known_error": "In our tests on 74 crystals, 83 quadrupole couplings of various elements lay typically 10% from the measured ones, and within 25% four times in five, though small ones can be far off."}, "notes": ["The gradients are for atoms at rest. Vzz is the tensor's principal value of largest size. A coupling is the size of eQVzz/h, for the isotope's tabulated quadrupole moment Q (Stone, IAEA, INDC(NDS)-0833, 2021). A site's number counts its element's sites in the structure's order."], "caution": "Some of these results are doubtful; see the notes after them.", "structure": {"cell": {"a": 4.485, "b": 4.468, "c": 11.511}, "sites": [["Sr", "2a", 0, 0, 0], ["Ca", "2b", 0.5, 0, 0.2869], ["Zn", "2a", 0, 0, 0.7087], ["Zn", "2b", 0.5, 0, 0.596]], "relaxed_in": "r²SCAN", "starting_structure": "a calculated one from the Alexandria database"}, "values": {"sites": {"Sr": {"Vzz_1e21_V_per_m2": 1.3, "asymmetry": 0.67, "isotope": "87Sr", "quadrupole_coupling_size_MHz": 9.59, "highest_NQR_line_MHz": 1.54}, "Ca": {"Vzz_1e21_V_per_m2": 1.0, "asymmetry": 0.56, "isotope": "43Ca", "quadrupole_coupling_size_MHz": 0.989, "highest_NQR_line_MHz": 0.205}, "Zn1": {"Vzz_1e21_V_per_m2": -4.48, "asymmetry": 0.32, "Vzz_axis": "along a", "isotope": "67Zn", "quadrupole_coupling_size_MHz": 13.2, "highest_NQR_line_MHz": 3.89}, "Zn2": {"Vzz_1e21_V_per_m2": 3.44, "asymmetry": 0.79, "Vzz_axis": "along b", "isotope": "67Zn", "quadrupole_coupling_size_MHz": 10.2, "highest_NQR_line_MHz": 2.78}}}, "ground_state": {"method": "r²SCAN", "program": "dft", "energy_above_hull_meV_per_atom": 24, "magnetic_order": "none"}, "notes_on_the_results": {"notes": ["At Sr and Ca, a coarser mesh of k-points may change the gradient by up to a quarter, or by 0.04 × 10²¹ V/m² where it is small."]}, "run_times": {"this_property": ["r²SCAN single point with electric field gradients, 2 runs (4 atoms): 21 s (3,600 k-points) and 46 s (9,000 k-points) on 16 vCPUs (AMD EPYC)."]}}